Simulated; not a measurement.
{"material": "amorphous Si at 2.262 g/cm³", "nominal_atomic_percent": {"Si": 100.0}, "how_its_cells_were_made": "Learned potentials (NEPs) cooled 6 melts of about 100 atoms (starting temperature 1800 to 2300 K) at 1.6 to 130 K/ps, at the stated density. Of several coolings of each, the amorphous one of lowest energy was annealed by the learned potential PET-MAD. The amorphous ones were 6 from NEP89. VASP, in r²SCAN+rVV10 without spin, then relaxed each glass's atoms at 0 K. Springs hindered gas molecules from forming while it was hot. The density is an input. So fast a quench leaves far more dangling bonds than a real film has, and the composition may really crystallise or unmix.", "cell": "Number 3 of 6. One cell's values scatter about the glass's.", "atoms_in_the_cell": {"Si": 100}, "structure": {"method": "A learned potential's quench, last relaxed in r²SCAN+rVV10 by our DFT code.", "cubic_cell_side_angstrom": 12.728, "positions_angstrom": {"Si": [[5.77, 11.81, 3.82], [0.81, 8.81, 12.57], [8.26, 7.69, 8.5], [0.26, 4.27, 5.64], [10.58, 1.24, 10.99], [9.18, 0.5, 9.25], [2.66, 8.81, 8.91], [0.76, 9.66, 4.8], [12.67, 10.95, 11.82], [6.27, 10.56, 10.54], [9.59, 8.13, 10.41], [10.12, 4.59, 10.77], [7.4, 8.09, 4.66], [7.92, 9.25, 6.72], [12.52, 2.02, 9.82], [4.92, 6.86, 12.43], [3.97, 9.06, 2.9], [4.39, 10.35, 5.01], [2.41, 0.44, 4.15], [9.99, 6.56, 12.1], [12.21, 4.35, 9.69], [7.0, 1.59, 6.52], [0.0, 1.49, 1.18], [11.85, 8.31, 9.62], [11.76, 7.47, 0.64], [6.19, 3.32, 2.09], [11.06, 1.01, 4.23], [5.73, 12.59, 7.52], [6.57, 4.43, 4.12], [3.58, 6.03, 1.3], [5.81, 9.51, 1.51], [3.41, 2.19, 5.55], [1.34, 5.37, 10.81], [2.11, 9.75, 1.58], [1.74, 4.84, 0.38], [8.41, 6.33, 1.13], [9.31, 10.62, 2.55], [7.87, 5.65, 7.46], [9.98, 3.77, 6.6], [9.9, 2.77, 3.15], [2.29, 11.27, 5.55], [12.56, 5.43, 1.66], [3.63, 2.27, 9.58], [11.75, 2.31, 6.0], [11.5, 8.93, 5.87], [8.65, 2.41, 7.98], [5.53, 3.23, 5.8], [8.24, 4.25, 9.35], [12.47, 0.85, 7.72], [0.27, 0.26, 3.12], [10.79, 11.9, 8.15], [1.73, 10.9, 9.26], [12.14, 10.58, 9.56], [5.73, 1.78, 10.54], [5.39, 11.18, 12.62], [6.6, 3.96, 10.95], [4.34, 2.01, 1.34], [9.56, 11.98, 4.49], [2.54, 4.32, 5.32], [1.71, 7.47, 4.74], [7.87, 1.75, 2.62], [11.14, 9.13, 2.28], [5.38, 5.53, 6.88], [9.61, 2.95, 12.48], [3.97, 0.03, 2.47], [11.01, 7.61, 4.02], [7.2, 9.98, 3.23], [12.69, 5.98, 4.0], [2.1, 2.48, 0.35], [0.24, 10.6, 2.73], [12.2, 7.42, 7.52], [8.97, 6.63, 3.56], [1.85, 7.37, 7.14], [3.05, 5.37, 7.35], [1.85, 1.58, 10.92], [11.29, 12.56, 12.71], [5.76, 0.82, 12.62], [5.76, 10.27, 6.94], [9.89, 10.57, 6.37], [7.55, 4.21, 0.37], [5.03, 9.15, 8.91], [11.76, 5.13, 7.47], [3.64, 1.04, 7.59], [6.03, 7.01, 8.88], [5.05, 5.62, 10.49], [5.65, 6.5, 4.75], [8.19, 9.65, 11.64], [3.2, 11.51, 0.53], [6.95, 7.95, 0.23], [1.95, 12.03, 11.35], [7.53, 0.45, 4.53], [8.94, 4.44, 4.53], [3.16, 4.58, 9.53], [9.14, 11.53, 0.39], [11.29, 3.37, 1.38], [3.65, 6.83, 3.55], [1.81, 12.39, 7.53], [6.86, 12.65, 9.55], [8.02, 0.86, 0.49], [1.27, 7.72, 10.56]]}}, "density": {"method": "It's an input.", "g_per_cm3": 2.26}, "pressure": {"method": "The static pressure at that density, in r²SCAN+rVV10 by our DFT code.", "known_error": "It was within 1.5 GPa of VASP's in 19 films. It depends on the quench, and isn't a prediction of a deposited film's stress.", "gpa": -0.9}, "thermal_conductivity": {"method": "Calculated by the harmonic theory of Allen and Feldman, in r²SCAN+rVV10 without spin, by our plane-wave PAW DFT code. That relaxed the cell's atoms again at its volume, to 0.003 eV/Å, and found its force constants by perturbation theory, at 500 eV and the k-point (¼, ¼, ¼). They were interpolated to 4×4×4 wavevectors. The long-ranged forces of the Born charges are left out in this cell, where the filled and empty levels at that k-point, which may be a defect's, lie within 0.5 eV, and the levels there are smeared by 0.05 eV. A mode's diffusivity sums its couplings to the others by the heat flux, and we gave that sum's delta function a Gaussian's standard deviation of 1.1 meV, which is four spacings of the lower half of the modes. The modes have Bose–Einstein statistics, and the structure is frozen at every temperature. Anharmonicity, the long free paths of sound waves, any electrons' heat and a film's interfaces are left out.", "known_error": "It failed its check, and can read far too low. For 17 films of silicon nitride, silicon and carbon at room temperature, it gave a median 0.7 of the measured value, and 0.4 to 1.0 for eight in ten. It told them apart no better than one constant does. Hydrogenated silicon came out at a third of the measured value, and a bulk diamond-like carbon at under a tenth. Three carbon films read 0.8 to 1.5 at room temperature, and 0.4 to 0.9 at 100 K.", "cautions": ["Some of these results are doubtful; see the notes after them."], "at_300_k_w_per_m_k": 0.889, "along_x_y_and_z_at_300_k_w_per_m_k": [0.884, 0.899, 0.886], "by_temperature_w_per_m_k": {"100 K": 0.518, "150 K": 0.696, "200 K": 0.795, "250 K": 0.853, "300 K": 0.889, "400 K": 0.929, "500 K": 0.949, "600 K": 0.96}, "notes_on_the_results": {"cautions": ["In this cell, halving or doubling the Gaussian changes the value at 300 K by 17%.", "In this cell, halving or doubling the Gaussian changes the value at 100 K by 21%."]}}, "run_times": ["r²SCAN+rVV10 relaxation, perturbation theory and Allen–Feldman sums in our DFT code (100 atoms): 1,569 s on 16 vCPUs (AMD EPYC)."]}